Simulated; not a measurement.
{"formula": "Zr2CN", "space_group": "P4/mmm", "property": "phonon spectrum", "method": {"name": "harmonic phonons by finite displacements in r²SCAN", "program": "The DFT code for the forces and phonopy 4.13 for the dynamical matrices, with our own scripts for the force constants, their interpolation and the sums", "known_error": "In our tests on crystals that r²SCAN makes metals without moments, the entropy at 298 K was typically 2% from the measured one and at worst 13% too low (13 crystals), the highest optical frequency at Γ, without any longitudinal shift, typically 4% and at worst 14% (14), and the zone's boundary wasn't tested. Those tests had phonopy's usual interpolation, and not this one, which hasn't been tested against measurement. It's least sure for the softest sound waves, which it can make too stiff or too soft, and so for the displacements, above all in layers, chains or molecules."}, "notes": ["The force constants are from frozen waves at 10 distinct wavevectors, on a superlattice that is at least 13 Å across.", "The electrons are smeared by 0.15 eV, which weakens any anomaly that comes from the Fermi surface.", "The sums over the modes are given whether or not the crystal survives to each temperature, and leave out anharmonicity, thermal expansion and the electrons' part.", "The k-points can move a metal's low modes far: in our tests a denser mesh raised one by half in one metal, and made a large imaginary one real in another.", "An instability that the Fermi surface causes between the calculated wavevectors could be missed, as could a weak one to a uniform strain.", "The Debye temperature is that of a Debye spectrum with the same mean frequency, and can lie far from the usual one, which rests on the sound waves."], "caution": "The crystal's structure or ground state is in some doubt; see the notes after the results.", "structure": {"cell": {"a": 3.289, "c": 4.642}, "sites": [["Zr", "1a", 0, 0, 0], ["Zr", "1d", 0.5, 0.5, 0.5], ["C", "1b", 0, 0, 0.5], ["N", "1c", 0.5, 0.5, 0]], "relaxed_in": "r²SCAN", "starting_structure": "a calculated one from the Open Quantum Materials Database"}, "values": {"has_imaginary_modes": false, "highest_frequency_cm-1": 658, "optical_frequencies_at_gamma_cm-1": [213, 213, 252, 452, 452, 468, 509, 512, 512], "frequencies_at_zone_boundary_cm-1": {"X": [132, 168, 201, 202, 223, 280, 448, 478, 484, 504, 519, 622], "R": [139, 154, 182, 190, 300, 310, 473, 480, 498, 550, 610, 658], "Z": [151, 151, 156, 156, 182, 198, 441, 441, 455, 492, 492, 530], "A": [196, 220, 221, 221, 246, 246, 446, 446, 494, 546, 546, 575], "M": [208, 208, 213, 213, 257, 257, 439, 439, 467, 506, 532, 532]}, "dispersion_cm-1": {"(ζ, 0, 0)": {"ζ = 0": [0, 0, 0, 213, 213, 252, 452, 452, 468, 509, 512, 512], "ζ = 1/8*": [53, 62, 98, 210, 220, 252, 450, 456, 470, 510, 519, 525], "ζ = 1/4*": [105, 108, 174, 198, 237, 246, 456, 463, 468, 512, 528, 562], "ζ = 3/8*": [126, 159, 179, 213, 230, 266, 456, 473, 474, 516, 518, 604], "ζ = 1/2": [132, 168, 201, 202, 223, 280, 448, 478, 484, 504, 519, 622]}, "(ζ, ζ, 0)": {"ζ = 0": [0, 0, 0, 213, 213, 252, 452, 452, 468, 509, 512, 512], "ζ = 1/8*": [76, 78, 127, 213, 219, 250, 449, 451, 469, 513, 523, 537], "ζ = 1/4": [153, 154, 165, 226, 233, 234, 435, 451, 458, 515, 531, 577], "ζ = 3/8*": [197, 197, 201, 217, 248, 251, 436, 448, 463, 498, 536, 559], "ζ = 1/2": [208, 208, 213, 213, 257, 257, 439, 439, 467, 506, 532, 532]}, "(0, 0, ζ)": {"ζ = 0": [0, 0, 0, 213, 213, 252, 452, 452, 468, 509, 512, 512], "ζ = 1/8*": [38, 38, 74, 211, 211, 249, 452, 452, 467, 508, 508, 514], "ζ = 1/4*": [76, 76, 131, 202, 202, 237, 449, 449, 461, 500, 500, 524], "ζ = 3/8*": [116, 116, 165, 184, 184, 217, 444, 444, 457, 494, 494, 529], "ζ = 1/2": [151, 151, 156, 156, 182, 198, 441, 441, 455, 492, 492, 530]}}, "density_of_states": {"bin_width_cm-1": 40, "percent_of_modes": [0, 1, 2, 8, 14, 13, 11, 2, 0, 0, 2, 19, 9, 11, 6, 2, 0]}, "mean_frequency_cm-1": 354, "mean_frequency_by_element_cm-1": {"Zr": 205, "C": 542, "N": 464}, "debye_temperature_of_the_mean_frequency_K": 679, "widest_gap_cm-1": 115, "branch_groups": [{"branches": 6, "range_cm-1": [0, 310], "kinetic_energy_percent": {"Zr": 99}}, {"branches": 6, "range_cm-1": [425, 658], "kinetic_energy_percent": {"C": 49, "N": 49}}], "zero_point_energy_meV_per_atom": 65.8, "vibrational_free_energy_meV_per_atom": {"50 K": 66, "100 K": 65, "200 K": 57, "298 K": 42, "600 K": -39, "1000 K": -203}, "vibrational_entropy_J_per_K_mol_atoms": {"50 K": 0.6, "100 K": 3.4, "200 K": 11.0, "298 K": 17.9, "600 K": 33.0, "1000 K": 45.2}, "isochoric_heat_capacity_J_per_K_mol_atoms": {"50 K": 1.8, "100 K": 7.1, "200 K": 15.1, "298 K": 19.2, "600 K": 23.3, "1000 K": 24.3}, "isochoric_specific_heat_at_298_K_J_per_g_K": 0.369, "mean_on_site_force_constant_N_per_m": {"Zr": 243, "C": 210, "N": 179}, "rms_displacement_along_one_axis_at_298_K_Å": {"Zr": 0.052, "C": 0.06, "N": 0.061}, "rms_displacement_along_one_axis_at_0_K_Å": {"Zr": 0.031, "C": 0.052, "N": 0.052}, "rms_displacement_by_axis_at_298_K_Å": {"Zr": {"c": 0.052, "perpendicular to c": 0.052}, "C": {"c": 0.06, "perpendicular to c": 0.059}, "N": {"c": 0.06, "perpendicular to c": 0.062}}}, "ground_state": {"method": "r²SCAN", "program": "dft", "energy_above_hull_meV_per_atom": 9, "magnetic_order": "none"}, "notes_on_the_results": {"notes": ["For the interpolation, each force constant is shared among its pair's periodic images, with weights that fall as the seventh power of their distance, and the shares are then adjusted to meet Born and Huang's conditions of rotational invariance and zero stress. That leaves the modes at the superlattice's own wavevectors as they were calculated.", "The zone's boundary is listed only where a wave doubles the cell. The softest mode there has 100% of its kinetic energy on Zr, and moves the atoms mostly perpendicular to c. Zr moves furthest.", "The dispersion's lines are in the reciprocal axes of the conventional cell, and run from Γ up to the wave that doubles the primitive cell. A point with * is interpolated, which is least sure for the lowest branches, and can make a real mode imaginary, or an imaginary one real.", "The remaining notes are on the crystal's structure and ground state.", "The crystal lies 9 meV per atom above another structure of this formula, one from our own calculations in space group I4_1/amd."]}, "run_times": {"this_property": ["r²SCAN single point (4 atoms, 4,000 k-points): 11 s on 4 vCPUs (Intel Xeon).", "r²SCAN single point, 30 runs: from 13 s (8 atoms, 2,000 k-points) to 2.1 min (16 atoms, 1,000 k-points) on 16 vCPUs, summing to 32 min.", "phonopy, phonon spectrum and thermal properties from given force constants (4 atoms): 2 s on 4 vCPUs (AMD EPYC).", "phonopy, phonon spectrum and thermal properties from given force constants (4 atoms): 1 s on 1 vCPU (Intel Xeon).", "phonopy, phonon density of states from given force constants (4 atoms): 1 s on 1 vCPU (Intel Xeon).", "phonopy, phonon dispersion from given force constants (4 atoms): 1 s on 1 vCPU (Intel Xeon).", "Together these used 8.5 vCPU-hours."]}}